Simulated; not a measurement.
{"formula": "C10H26Cl2N6NiO8", "space_group": "P-1", "property": "refractive index and optical absorption", "method": {"name": "r²SCAN+rVV10 by independent particles, moved to HSE06's gap, without excitons, local fields, phonons or spin–orbit coupling", "program": "dft", "known_error": "We have no test on magnets, and in our tests on 54 other crystals with direct gaps over 1.2 eV, it missed the refractive index measured below the gap by 3% on average."}, "notes": ["In a magnet one shift for all transitions is crude, and those within an ion's own shell, which colour many such crystals, are missing.", "The onsets share the error of HSE06's gap. In our tests on 44 magnetic insulators of 3d metals, HSE06 missed the measured gap, mostly an edge of absorption, by 0.7 eV on average, and was usually too wide.", "Coordinates of k are in the reciprocal axes of the conventional cell.", "The remaining notes are on the crystal's structure and ground state.", "Without a U, the gap in r²SCAN+rVV10 of a compound with moments on an open d shell can be several times too narrow.", "r²SCAN+rVV10 can choose the wrong magnetic order, or give one to a crystal that really has none."], "caution": "The crystal's structure or ground state is in some doubt; see the notes after the results.", "structure": {"cell": {"a": 7.427, "b": 7.403, "c": 10.11, "alpha": 103.79, "beta": 93.61, "gamma": 116.92}, "sites": [["N", "2i", 0.1183, 0.8514, 0.6105], ["N", "2i", 0.1214, 0.3291, 0.6023], ["N", "2i", 0.436, 0.8714, 0.6287], ["H", "2i", 0.0392, 0.4745, 0.7712], ["H", "2i", 0.1091, -0.001, 0.2488], ["H", "2i", 0.1341, 0.8651, 0.7836], ["H", "2i", 0.1486, 0.8356, 0.1392], ["H", "2i", 0.2378, 0.8397, 0.9186], ["H", "2i", 0.2785, 0.3974, 0.0719], ["H", "2i", 0.3069, 0.6365, 0.359], ["H", "2i", 0.3339, 0.2512, 0.6835], ["H", "2i", 0.3332, 0.4801, 0.7883], ["H", "2i", 0.386, 0.2628, 0.0238], ["H", "2i", 0.4451, 0.4931, 0.6383], ["H", "2i", 0.4779, 0.9777, 0.7248], ["H", "2i", 0.4546, 0.1583, 0.4109], ["Ni", "1a", 0, 0, 0], ["C", "2i", 0.0128, 0.6183, 0.3372], ["C", "2i", 0.0691, 0.2131, 0.4628], ["C", "2i", 0.2012, 0.6788, 0.4092], ["C", "2i", 0.2529, 0.8022, 0.5502], ["C", "2i", 0.3218, 0.3922, 0.6825], ["O", "2i", 0.0504, 0.8881, 0.1571], ["O", "2i", 0.1161, 0.8382, 0.8754], ["O", "2i", 0.1993, 0.1729, 0.4094], ["O", "2i", 0.2817, 0.2686, 0.0767], ["Cl", "2i", 0.3677, 0.732, 0.0742]], "relaxed_in": "r²SCAN+rVV10", "starting_structure": "a measured one from the Crystallography Open Database"}, "values": {"refractive_index_at_long_wavelengths": 1.66, "electronic_permittivity": 2.76, "refractive_index_at_589_nm": 1.69, "refractive_index_at_589_nm_by_polarisation": {"at 31° from b": 1.53, "at 35° from c": 1.7, "at 17° from a": 1.82}, "birefringence_at_long_wavelengths": 0.266, "birefringence_at_589_nm": 0.295, "abbe_number": 35, "onset_of_direct_absorption_at_1_per_μm_eV": 4.94, "onset_above_band_gap_eV": 0.4, "onset_of_direct_absorption_at_10_per_μm_eV": 5.13, "direct_absorption_at_589_nm_per_μm": 0, "efficiency_of_an_ideal_solar_cell_0.5_μm_thick_by_direct_absorption_percent": 0.0}, "ground_state": {"method": "r²SCAN+rVV10", "program": "dft", "energy_above_hull_meV_per_atom": 104, "magnetic_order": "ferromagnetic", "kind_of_order_is_decided_in_this_method": false}, "notes_on_the_results": {"notes": ["Every transition is moved up by 1.38 eV, which makes the least direct gap 4.63 eV, as in HSE06. The band gap in HSE06 is 4.54 eV, and without phonons nothing is absorbed between the two.", "The transition across r²SCAN+rVV10's least direct gap, at the zone-boundary point k = (0.5, 0, 0), is forbidden or nearly so: its Kane energy 2|p|²/m is under 0.01 eV. The first transition at that point whose mean Kane energy is 1 eV or more lies 0.58 eV higher.", "Direct absorption that is under 1 per μm, but can still matter in a thick piece, begins at the least direct gap of 4.63 eV.", "Some polarisation reaches 1 per μm at 4.92 eV, and at 5.04 eV all of them do, a spread of 0.12 eV. The first polarisation lies at 46° from a and the last at 58° from b, 86° apart.", "Up to 12 eV, the mean ε₂, smoothed by 0.1 eV, has 6 peaks, of which the lowest in energy and the most prominent are 2.0 at 5.3 eV, 2.0 at 6.6 eV, 2.0 at 7.2 eV and 1.3 at 8.3 eV.", "The remaining notes are on the crystal's structure and ground state.", "Its volume ends 6% smaller than in the measured structure from which it began. The calculation leaves out thermal and zero-point expansion.", "The magnetic order is undecided, since the lowest states are too close to rank with confidence. The spins lie 7.4 Å or more apart and hardly couple, so they would be paramagnetic at all but the lowest temperatures."]}, "run_times": {"this_property": ["HSE06 single point with band energies, 2 runs (53 atoms, 18 k-points, spin-polarised): 55 s (bands at 1 k-point) and 59 s (bands at 6 k-points) on 16 vCPUs.", "r²SCAN+rVV10 single point with independent-particle optics (53 atoms, 90 k-points, 214 bands, k·p interpolation between the k-points, spin-polarised): 1.9 min on 16 vCPUs (AMD EPYC).", "r²SCAN+rVV10 single point with independent-particle optics (53 atoms, 90 k-points, 1 k-point for the optics, 77 empty bands, spin-polarised): 1.9 min on 16 vCPUs (AMD EPYC).", "Together these used 91 vCPU-minutes."]}}